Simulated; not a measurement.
{"step": "Ru(tmm)* → Ru* + tmm*", "abbreviations": {"tmm": "trimethylenemethane, C4H6"}, "face": "Ru(10-11)", "about": "Part of a network of reactions for the thermal atomic layer deposition of Ru on itself. The slab was cut from the crystal at rev-vdW-DF2's lattice (a = 2.711, c = 4.276 Å), and is 6.5 Å thick, with its lowest 50% of atoms held. In rev-vdW-DF2 its surface energy is 10% above that of the lowest face that was tried, (0001). In rev-vdW-DF2's tests of this slab with Cl, CO and an adatom, a finer k-mesh than the energies' moved an energy of adsorption by up to 0.02 eV (1.0%), a wider cell (where the site was the same) by 0.008 eV (0.4%), and more held layers by 0.09 eV (4.8%), where the percentages are of those energies' mean size.", "method": "Plane-wave PAW DFT in our DFT code. rev-vdW-DF2 made the structures and vibrations, from starts that learned potentials proposed, and r²SCAN+rVV10, optB88-vdW and RPBE are single points on those structures. optB88-vdW is close kin to rev-vdW-DF2, so their agreement shows little, and RPBE has no dispersion, so it binds large fragments too weakly. A star marks what is adsorbed. Each fragment is alone in its cell on a clean face, where a film that grows is crowded and rough. Energies are electronic, with no zero-point energy unless they say so. The slab is Ru56, with its lowest 28 atoms held, in a cell of 0.93 nm² by 22.5 Å, with a dipole correction. Its k-mesh is 2×2 shifted for structures and 3×3 for energies, which are extrapolated from a Gaussian smearing of 0.2 eV. Each energy had a search for lower electronic states. rev-vdW-DF2's also tested for a magnet, and the other methods have spin only where it found one. Wavenumbers are with the slab held still, so by the reduced mass the stretch of a bond to one of its atoms is too low, by up to about half where that atom is much the lighter. Reactants and products are each at their lowest found, and apart, from runs that aren't among those timed here. Atoms count as bonded within 1.22 times the sum of their covalent radii plus 0.1 Å, and hollows of different stacking aren't told apart.", "search": "The learned potential PET-MAD began 32 scans, and refined the lowest, which it also tried at 24 other places. Another learned potential climbed from 32 copies of the lowest tops. DFT tried 2 of the lowest paths, and a lower one may exist. Moves between sites and conformers are taken to be faster than the step. One calculator jumped between all these structures, which is the likely cause of any warning on its trajectory's energy.", "known_errors": ["Against 15 barriers of small molecules on Ru, Rh, Ir and NiAl, derived from measurements (three are those of functionals that match molecular beams, one of them RPBE), the mean absolute error was 0.41 eV (46% of the mean size) in rev-vdW-DF2, 0.50 (55%) in r²SCAN+rVV10, 0.35 (39%) in optB88-vdW and 0.16 (18%) in RPBE. On average rev-vdW-DF2 put the 7 from the gas 0.56 eV (77%) too low, the 5 splittings on the surface 0.29 eV (31%) too low and the 3 recombinations 0.28 eV (22%) too high. In rev-vdW-DF2, 29 differences between them of over 0.2 eV (0.87 on average) were 58% off, and 86% had the right sign. So rev-vdW-DF2 missed our pass mark (0.2 eV and 25%, with differences under 50% off and 85% right in sign). RPBE met it. Trends between faces are barely tested. No measured case had a halogen, a precursor or a large ligand, or was on Mo or a silicide.", "In all 26 whole reactions that were checked against tabulated enthalpies (of metal halides, carbonyls and RuO₄), all four methods put the way from the gaseous precursor to the film too far uphill, by a mean 1.6 to 1.9 eV a molecule (47% to 57% of the mean size). Their spread doesn't show this error, and how it's shared among the steps is unknown.", "A random 162 steps were searched again on PET-MAD alone, about three times as hard and from another seed. In rev-vdW-DF2 its top was over 0.1 eV lower (about 14% of a typical barrier) in 24, and that much higher in 11. Only 10 of the lower ones were converged saddles that lead to the products, and those were at most 0.5 eV lower.", "As a test of the program alone, VASP made r²SCAN+rVV10 single points on the same structures for 1099 steps of smaller fragments without spin. Its barriers differed from our DFT code's by a mean 0.004 eV (0.6% of their mean size), and by at most 0.03."], "outcome": "The top is a saddle that was converged on DFT's forces, with a negative curvature along its mode. DFT relaxations from its two sides gave the structures before and after it. Those could stop at 0.05 eV/Å, so either may be a shelf and no true minimum. The Ru–C distance is already 2.58 Å in the minimum before this saddle, which is past what counts as a bond. ", "top_above_the_reactants_eV": {"rev-vdW-DF2": 0.28, "r²SCAN+rVV10": 0.36, "optB88-vdW": 0.25, "RPBE": 0.37, "range": "0.12 eV, 38% of their mean size (0.11 eV without RPBE)"}, "reaction_energy_eV": {"rev-vdW-DF2": -0.08, "r²SCAN+rVV10": 0.0, "optB88-vdW": -0.09, "RPBE": 0.04, "range": "0.13 eV, of values near zero (0.09 eV without RPBE)", "signs": "differ, but only by RPBE's"}, "rates": {"about": "By transition-state theory, at kT/h over the highest in free energy of the top and the two sides, with no tunnelling, diffusion or count of equivalent paths. Where two fragments meet, a constant is per site, and is to be multiplied by both coverages. The adsorbate's atoms vibrate harmonically on a rigid slab, with imaginary modes and those under 50 cm⁻¹ raised to that, which understates the entropy of what is loosely bound.", "°C": [200, 300, 400], "forward": {"rev-vdW-DF2_zero_point_change_to_the_top_eV": 0.0, "rev-vdW-DF2_prefactor_over_the_top_at_300_°C_per_s": "5.8e+12", "log10_rate_constant_per_s": {"rev-vdW-DF2": [9.9, 10.4, 10.8], "r²SCAN+rVV10": [9.0, 9.6, 10.1], "optB88-vdW": [10.2, 10.7, 11.0], "RPBE": [8.9, 9.6, 10.1], "range": [1.3, 1.1, 0.9], "range_without_RPBE": [1.2, 1.1, 0.9]}}, "backward": {"rev-vdW-DF2_zero_point_change_to_the_top_eV": 0.02, "rev-vdW-DF2_prefactor_over_the_top_at_300_°C_per_s": "4.8e+12", "log10_rate_constant_per_s": {"rev-vdW-DF2": [8.6, 9.3, 9.9], "r²SCAN+rVV10": [8.6, 9.3, 9.8], "optB88-vdW": [8.9, 9.6, 10.1], "RPBE": [9.0, 9.7, 10.1], "range": [0.4, 0.4, 0.3], "range_without_RPBE": [0.3, 0.3, 0.3]}}}, "in_rev-vdW-DF2": {"apart": {"Ru(tmm)*": "Ru to 4 Ru; C to 1 Ru (×2); C to 2 Ru", "Ru*": "Ru to 4 Ru", "tmm*": "C to 1 Ru; C to 2 Ru (×3)"}, "along_the_path": {"before": {"eV_against_the_top_on_the_structures_mesh": -0.1, "parting_Ru1–C6_Å": 2.58, "bonded": "Ru to 4 Ru; C to 1 Ru (×3)"}, "top": {"eV_against_the_top_on_the_structures_mesh": 0.0, "parting_Ru1–C6_Å": 2.9, "bonded": "Ru to 4 Ru; C to 1 Ru (×4)"}, "after": {"eV_against_the_top_on_the_structures_mesh": -0.02, "parting_Ru1–C6_Å": 3.07, "bonded": "Ru to 4 Ru; C to 1 Ru (×3); C to 2 Ru"}}, "at_the_top": {"bonds_to_the_slab_Å": {"Ru1–Ru(s)": [2.4, 2.5, 2.5, 2.53], "C2–Ru(s)": [2.21], "C5–Ru(s)": [2.38], "C6–Ru(s)": [2.18], "C9–Ru(s)": [2.16]}, "own_bonds_Å": {"C2–C5": 1.44, "C5–C6": 1.47, "C5–C9": 1.46}, "bader_charge_e": -0.52, "bader_charges_e": {"Ru1": -0.02, "C2": -0.18, "C5": -0.06, "C6": -0.18, "C9": -0.2}, "work_function_eV": {"clean": 5.2, "with_it": 4.28}, "d_band_centre_of_the_bonded_atoms_when_clean_eV": -1.38, "largest_move_of_a_slab_atom_Å": 0.18, "wavenumbers_cm-1": "43i 88 92 121 125 205 331 347 377 407 444 554 564 680 710 814 866 914 968 986 999 1038 1274 1292 1377 1402 1417 2842 2941 2948 2962 3018 3048", "structure_Å": "Ru1 0.00 0.00 1.49; C2 -4.43 -2.61 1.89; H3 -4.70 -1.60 2.22; H4 -5.16 -3.38 2.19; C5 -3.04 -2.96 1.99; C6 -2.03 -1.93 2.24; H7 -2.45 -1.03 2.73; H8 -1.14 -2.32 2.76; C9 -2.62 -4.36 1.91; H10 -3.44 -5.09 2.06; H11 -1.75 -4.65 2.52; Ru(s) 1.06 1.30 -0.23; Ru(s) 1.05 -1.48 -0.22; Ru(s) -1.58 1.32 0.08; Ru(s) -1.54 -1.51 0.16; Ru(s) -3.86 -2.77 -0.23; Ru(s) -1.59 -4.21 0.01"}}, "run_times": ["a search for a fragment's poses with the learned potential PET-MAD (67 atoms): 511 s on 16 vCPUs (AMD EPYC).", "a search for a step's saddles with the learned potential PET-MAD (67 atoms): 862 s on 16 vCPUs (Intel Xeon).", "rev-vdW-DF2 search for a saddle and its ends in our DFT code, with the learned potential PET-MAD choosing the steps, 3 runs (67 atoms): 200 to 881 s each on 16 vCPUs (AMD EPYC).", "rev-vdW-DF2 relaxation of a slab in our DFT code (56 atoms): 27 s on 16 vCPUs (AMD EPYC).", "rev-vdW-DF2 single point on a slab in our DFT code, with a search for lower electronic states, 3 runs (56 to 67 atoms): 19 to 436 s each on 16 vCPUs (AMD EPYC).", "r²SCAN+rVV10 single point on a slab in our DFT code, with a search for lower electronic states, 2 runs (56 to 67 atoms): 134 to 148 s each on 16 vCPUs (AMD EPYC).", "optB88-vdW single point on a slab in our DFT code, with a search for lower electronic states, 2 runs (56 to 67 atoms): 45 to 205 s each on 16 vCPUs (AMD EPYC, Intel Xeon).", "RPBE single point on a slab in our DFT code, with a search for lower electronic states, 2 runs (56 to 67 atoms): 31 to 65 s each on 16 vCPUs (AMD EPYC, Intel Xeon).", "searches for saddles and their ends with a learned potential, and not DFT (67 atoms): 19 s on one shared H100.", "rev-vdW-DF2 force constants of an adsorbate by finite differences in our DFT code, 2 runs (67 atoms): 313 to 404 s each on 16 vCPUs (AMD EPYC)."]}